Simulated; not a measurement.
{"formula": "CdMoTeO6", "space_group": "P-42_1m", "property": "Bader charges", "method": {"name": "r²SCAN+rVV10, with Bader's analysis of the density", "program": "our DFT code", "known_error": "In our tests on over 100 crystals, our DFT code's and VASP's mean charges of an element differed by 0.01 e in the median, and by about 0.3 e at most, in perchlorates, where our DFT code's match a calculation with all the electrons."}, "notes": ["Sites are numbered by element in the order of the structure's list, and are given only where an element's atoms differ by 0.05 e or more.", "A Bader charge is not an oxidation state: in a salt it's usually smaller, and in an alloy it also counts how the atoms share the space.", "Our own script averages the atoms' charges, and gives any maximum of the density on a bond between two like atoms of a non-metal or metalloid to those atoms.", "The values leave out spin–orbit coupling.", "The remaining notes are on the crystal's structure and ground state.", "In a wide-gap oxide of Ti, V, Nb, Ta, Mo or W, the gap in r²SCAN+rVV10 is typically 0 to 15% below the measured edge of absorption, by our tests."], "values": {"mean_charges_e": {"Cd": 1.4, "Mo": 2.71, "Te": 2.48, "O": -1.1}, "charges_of_unlike_sites_e": {"O1": -0.91, "O2": -1.16, "O3": -1.23}, "mean_basin_volumes_Å3": {"Cd": 14.0, "Mo": 10.2, "Te": 15.5, "O": 14.1}}, "structure": {"cell": {"a": 5.261, "c": 8.991}, "sites": [["Cd", "2a", 0, 0, 0], ["Mo", "2c", 0, 0.5, 0.3155], ["Te", "2c", 0, 0.5, 0.7383], ["O", "4e", 0.1821, 0.6821, 0.4321], ["O", "4e", 0.2823, 0.7823, 0.7869], ["O", "4e", 0.306, 0.806, 0.1258]], "relaxed_in": "r²SCAN+rVV10", "starting_structure": "a measured one from the Crystallography Open Database"}, "ground_state": {"method": "r²SCAN+rVV10", "program": "our DFT code", "energy_above_hull_meV_per_atom": 9, "magnetic_order": "none"}, "run_times": {"this_property": ["Our DFT code, r²SCAN+rVV10 single point with Bader charges (18 atoms, 150 k-points): 23 s on 4 vCPUs (AMD EPYC)."]}}